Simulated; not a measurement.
{"formula": "Na3Y3(BO3)4", "space_group": "P6_3mc", "property": "piezoelectric response", "method": {"name": "r²SCAN, from the Berry phases and stresses of strained cells, the Born charges and the vibrations at Γ, at 0 K", "program": "dft", "known_error": "In our tests of r²SCAN on three crystals like wurtzite, d₃₃ was 2 to 20% from the measured one, and a soft crystal's coefficients, or those whose electrons' and atoms' parts largely cancel, can be much further off."}, "notes": ["The coefficients are the independent ones of one domain, in Voigt's notation, with x along a and y in the plane of a and b. e is for a held strain, and d for a free crystal. Both change sign in the inverted crystal.", "The remaining notes are on the crystal's structure and ground state.", "The gap in r²SCAN is typically 20 to 30% too narrow, by our tests."], "structure": {"cell": {"a": 10.187, "c": 6.68}, "sites": [["Na", "6c", 0.1774, 0.8226, 0], ["Y", "6c", 0.4768, 0.5232, 0.3114], ["B", "2b", "1/3", "2/3", 0.9837], ["B", "6c", 0.2018, 0.7982, 0.5319], ["O", "6c", 0.2295, 0.7705, 0.3381], ["O", "6c", 0.4117, 0.5883, 0.986], ["O", "12d", 0.0696, 0.3796, 0.6184]], "relaxed_in": "r²SCAN", "starting_structure": "a measured one from the Crystallography Open Database"}, "values": {"largest_longitudinal_e_C_per_m2": 0.65, "largest_longitudinal_d_pC_per_N": 7.3, "largest_shear_d_pC_per_N": 6.6, "size_of_hydrostatic_d_pC_per_N": 4.7, "largest_longitudinal_g_mV_m_per_N": 70.5, "largest_thickness_coupling_k2_percent": 3.9, "largest_shear_thickness_coupling_k2_percent": 2.2, "largest_clamped_film_e31f_C_per_m2": 0.26, "largest_harvesting_figure_GPa": 0.64, "e_C_per_m2": {"e15": -0.01, "e31": 0.01, "e33": 0.65}, "d_pC_per_N": {"d15": -0.4, "d31": -1.3, "d33": 7.3}, "elastic_constants_GPa": {"C11": 178, "C12": 59.3, "C13": 43.4, "C33": 105, "C44": 29.8}}, "ground_state": {"method": "r²SCAN", "program": "dft", "energy_above_hull_meV_per_atom": 12, "magnetic_order": "none"}, "notes_on_the_results": {"notes": ["The longitudinal e is largest in size along c, at +0.65 C/m². Of that, +0.22 comes from the electrons with the atoms held, and +0.43 from the atoms' shifts, to which the vibration at 122 cm⁻¹ (79% Na and 13% Y, by kinetic energy) gives +0.66.", "A plate's most nearly longitudinal thickness vibration has a coupling k² of up to 3.9%, with the plate's normal along c. Along it, the static permittivity with the cell held is 11.1, and the stiffness against stretching is 105 GPa. A shear thickness vibration's k² is up to 2.2%, with the normal along any direction 37° from c. Its motion is along (x, y, z) = (−0.68, 0.00, 0.73) if the normal lies between x and z, with an e of 0.30 C/m² in size and a stiffness at zero field of 45.3 GPa. The static permittivity along that normal is 9.6.", "In a film that its substrate holds in the plane, the transverse coefficient e₃₁,f, which is the charge on its faces for a stretch in the plane, is up to 0.26 C/m² in size, with the film's normal along c. With that normal, e₃₁,f is −0.26 C/m² for any stretch in the plane. Of the −0.26, −0.18 comes from the electrons with the atoms held, and −0.08 from the atoms' shifts, to which the vibration at 122 cm⁻¹ (79% Na and 13% Y, by kinetic energy) gives −0.32. The harvesting figure e₃₁,f²/ε is up to 0.64 GPa, with the normal along c, where the film's relative permittivity is 11.6.", "In size, the largest longitudinal d is 7.3 pC/N, along c. The largest voltage coefficient g of a plate with electrodes on its faces, which is d over the free crystal's permittivity, both along its normal, is 70.5 mV m/N, along c. The largest shear coefficient of any cut is 6.6 pC/N in size, with the field along any direction 35° from c, and the shear in a plane that contains the field. The hydrostatic coefficient, which is the polarisation that an equal pressure on all sides gives, is 4.7 pC/N in size. For a field along the polar axis, in whichever sense gives the larger result, the least of the three principal strain coefficients is −1.3 pC/N."]}, "run_times": {"this_property": ["r²SCAN DFPT Γ-point phonons, permittivity and Born charges with their ground state (44 atoms, 36 k-points, further k-points of its own for the field's response): 6.4 min on 16 vCPUs (Intel Xeon).", "r²SCAN single point with Berry-phase polarisation, 3 runs (44 atoms, 36 k-points): 87 to 90 s each on 4 vCPUs (Intel Xeon), summing to 4.4 min.", "r²SCAN single point with Berry-phase polarisation, 2 runs (44 atoms, 36 k-points): 14 to 20 s each on 16 vCPUs (Intel Xeon).", "Together these used 2.1 vCPU-hours."]}}